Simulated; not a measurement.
{"formula": "PrAuSn", "space_group": "P6_3/mmc", "property": "orbital make-up of the electronic states", "method": {"name": "r²SCAN, with Löwdin's projections of the states", "program": "our DFT code", "known_error": "In our tests on 61 crystals, our DFT code and VASP agreed within 0.05 eV on a centre and 1 point on a share nine times in ten, but another choice of orbitals often changes a share by 10 to 60% of itself, and typically moves a centre by 0.1 eV, or by 0.3 for an early metal's d and 0.7 for a metal's p."}, "notes": ["Our DFT code projects the states on free atoms' orbitals, made orthogonal by Löwdin's method, and our own script averages over energy, so counts and shares are approximate.", "A shell's centre is the mean energy of the middle 80% of its filled states, over all its element's atoms, and its marks are the means around their 10% and 90% points. Its count includes its share of the bonds, so a formally empty shell has one too.", "Energies are from the Fermi level, and states are counted down to −12 eV, or −17 for Pr 5d, Sn 5s and Sn 5p. A shell may have gaps between its marks, so its centre is a mean and needn't be a level. Weight in a distant band can pull a mark far out, and the centre too.", "Densities of states are of both spins, and are converged to about 5%, except beside narrow peaks and in dips. Those at the Fermi level are averaged over about 0.1 eV, so beside a steep edge they take in its tail.", "The rest of the states lies in shells that aren't named, such as most elements' outer s, or in no orbital, as between the atoms. Most metals' empty p shells aren't projected on, so their neighbours' counts and shares take in part of that weight.", "The d shell of Pr is wide enough to take in part of the neighbours' states, so its weight in the filled states and at the Fermi level can be too high.", "These states are calculated without spin–orbit coupling, which would split Au 5d and Sn 5p.", "The remaining notes are on the crystal's structure and ground state.", "A real form can lie above another if it is made at high pressure or temperature. DFT can also misrank two forms, as r²SCAN puts rutile above anatase, and hcp Co above bcc.", "Pr is calculated as trivalent, with its 4f electrons held in the core, so their moment and levels are left out. Its PAW file is pslibrary's, regenerated with an added f projector that was set by agreement with VASP.", "The ground state's values with spin–orbit coupling are our DFT code's without it, plus the changes that VASP finds in r²SCAN, since our DFT code can't add it with our PAW files that hold 4f electrons in the core."], "values": {"filled_shells": {"Pr 5d": {"electrons_per_atom": 2.1, "centre_eV": -2.55, "lower_mark_eV": -6.8, "upper_mark_eV": -0.6}, "Au 5d": {"electrons_per_atom": 9.6, "centre_eV": -5.13, "lower_mark_eV": -5.9, "upper_mark_eV": -4.1}, "Sn 5s": {"electrons_per_atom": 1.4, "centre_eV": -7.9, "lower_mark_eV": -9.1, "upper_mark_eV": -3.5}, "Sn 5p": {"electrons_per_atom": 3.2, "centre_eV": -2.57, "lower_mark_eV": -5.8, "upper_mark_eV": -0.8}}, "states_at_the_fermi_level_per_eV_per_atom": 0.35, "mean_states_per_eV_per_atom_in_ranges_from_the_fermi_level": {"−1.5 to 0 eV": 0.53, "−0.3 to 0 eV": 0.14, "0 to 0.3 eV": 0.86, "0 to 1.5 eV": 0.47}, "shares_at_the_fermi_level_percent": {"Pr 5d": 70, "Sn 5p": 12, "Au 5d": 6, "Sn 5s": 1, "the rest": 11}, "states_at_the_fermi_level_per_eV_per_atom_of_its_element": {"Pr 5d": 0.73, "Au 5d": 0.063, "Sn 5s": 0.009, "Sn 5p": 0.12}}, "structure": {"cell": {"a": 4.695, "c": 8.18}, "sites": [["Pr", "2a", 0, 0, 0], ["Au", "2c", "1/3", "2/3", 0.25], ["Sn", "2d", "1/3", "2/3", 0.75]], "relaxed_in": "r²SCAN", "starting_structure": "a calculated one from the Materials Project"}, "ground_state": {"method": "r²SCAN", "program": "our DFT code", "energy_above_hull_meV_per_atom": 53, "magnetic_order_without_4f_moments": "none"}, "notes_on_the_results": {"notes": ["Within 1.5 eV of the Fermi level the density of states, per eV and atom and averaged over about 0.1 eV, is highest (1.02) at −0.75 eV. It stays above half of that from −1.58 to −0.58 eV, which reaches beyond those 1.5 eV. Within 1.5 eV of the Fermi level it is lowest (0.11) at −0.20 eV.", "The remaining notes are on the crystal's structure and ground state.", "The crystal lies 53 meV per atom above another structure of this formula, one built by analogy with a form of SmAuSn, in space group F-43m."]}, "run_times": {"this_property": ["Our DFT code, r²SCAN single point with density of states (6 atoms, 405 k-points, 2,048-point k-mesh for the density of states): 21 s on 4 vCPUs (AMD EPYC)."]}}